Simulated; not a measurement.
{"formula": "TlSr2IO6", "space_group": "R3", "property": "effective masses", "method": {"name": "r²SCAN without spin–orbit coupling or phonons, as the bare bands' conductivity masses, averaged over each edge's carriers at 300 K", "program": "The DFT code and BoltzTraP2 26.3.1", "known_error": "We have no test on bands as narrow as its holes', whose masses depend strongly on the functional, and whose real carriers often hop as small polarons, while in our tests the electrons' masses of 12 semiconductors were 8% off HSE06's."}, "notes": ["A carrier's mass is the harmonic mean over directions.", "The distance to the next band is the least at one k-point, among the states within 0.1 eV of the edge.", "Spin–orbit coupling on its heavy atoms can change the masses markedly.", "Coordinates of k are in the reciprocal axes of the conventional cell.", "The remaining notes are on the crystal's structure and ground state.", "The gap in r²SCAN is typically 20 to 30% too narrow, by our tests."], "structure": {"cell": {"a": 6.052, "c": 16.185}, "sites": [["Tl", "3a", 0, 0, 0], ["Sr", "3a", 0, 0, 0.2184], ["Sr", "3a", 0, 0, 0.7397], ["I", "3a", 0, 0, 0.5336], ["O", "9b", 0.0746, 0.4026, 0.1377], ["O", "9b", 0.0874, 0.6731, 0.2732]], "relaxed_in": "r²SCAN", "starting_structure": "a calculated one from the Alexandria database"}, "values": {"electron_mass_mₑ": 1.1, "electron_masses_by_direction_mₑ": {"in the ab plane": 1.2, "along c": 0.98}, "electron_density_of_states_mass_mₑ": 2.3, "effective_density_of_conduction_states_at_300_K_per_cm3": 8.7e+19, "conduction_bottom_at": "zone-boundary point k = (0.5, 0, 0.5)", "distance_to_the_next_conduction_band_eV": 1.65, "hole_mass_mₑ": 5.5, "hole_masses_by_direction_mₑ": {"in the ab plane": 8.0, "along c": 3.4}, "hole_density_of_states_mass_mₑ": 13, "effective_density_of_valence_states_at_300_K_per_cm3": 1.2e+21, "valence_top_at": "zone-boundary point k = (0, 0.5, 1)", "distance_to_the_next_valence_band_eV": 0.54}, "ground_state": {"method": "r²SCAN", "program": "dft", "energy_above_hull_meV_per_atom": 96, "magnetic_order": "none"}, "run_times": {"this_property": ["r²SCAN single point with band energies, 2 runs (10 atoms, 4×4×4 k-mesh): 8 s (bands at 1 k-point) and 20 s (bands at 60 k-points) on 4 vCPUs (Intel Xeon).", "r²SCAN single point with band energies, 4 runs (10 atoms, 4×4×4 k-mesh): from 7 s (bands at 258 k-points) to 30 s (bands at 320 k-points) on 16 vCPUs, summing to 66 s.", "BoltzTraP2, band interpolation and Boltzmann transport (10 atoms, 2 bands, 574 irreducible k-points): 6 s on 4 vCPUs (AMD EPYC).", "Together these used 20 vCPU-minutes."]}}